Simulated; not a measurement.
{"formula": "LaTa4Ge2", "space_group": "Cmmm", "property": "optical response and colour of a metal", "method": {"name": "r²SCAN", "program": "dft", "known_error": "In our tests on 21 metals, its reflectance near 633 nm missed the measured one by 4 percentage points in the median, but by 19 to 28 in copper, TiN and AuAl₂, and in an earlier test by 38 in VN."}, "notes": ["The spectrum is that of independent particles, without local fields or spin–orbit coupling. The free electrons' damping isn't calculated, but taken as 0.1 eV. The transitions between bands are smeared by 0.1 eV, and their lifetimes, which would smooth peaks and dips, are left out.", "A reflectance is a flat surface's at normal incidence, and the colour is that of its mirror reflection in daylight. They and ε are means over polarisations. The film is free-standing and has that mean ε, and the sunlight is AM1.5G. The sphere is far smaller than the wavelength, and a value for a range is a mean over photon energy.", "r²SCAN misplaces the f levels of La, so the transitions from or to them are unreliable.", "The lowest plasmon is taken as the first energy at which ε₁ rises through zero with an ε₂ under 2, or under 5 if that zero is sharp. The strongest peak of energy loss can lie far higher. Over 8 eV ε₁ often grazes zero, so the plasmon can be many eV wide, and another zero could have counted. Its energy hasn't been tested against measurement."], "structure": {"cell": {"a": 4.389, "b": 16.936, "c": 3.751}, "sites": [["La", "2a", 0, 0, 0], ["Ta", "4i", 0, 0.3133, 0], ["Ta", "4j", 0, 0.1799, 0.5], ["Ge", "4j", 0, 0.4231, 0.5]], "relaxed_in": "r²SCAN", "starting_structure": "a calculated one from the Alexandria database"}, "values": {"unscreened_plasma_energy_of_free_electrons_eV": 3.9, "least_unscreened_plasma_energy_over_polarisations_eV": 2.8, "polarisation_of_plasmon_and_onset": "along c", "lowest_plasmon_eV": 16.25, "interband_onset_eV": null, "reflectance_percent": {"450 nm": 47, "550 nm": 49, "633 nm": 51, "650 nm": 52}, "permittivity_at_633_nm": {"ε1": 2.3, "ε2": 19}, "interband_ε2": {"0.5 eV": 62, "0.75 eV": 38, "1 eV": 31, "1.25 eV": 27, "1.5 eV": 23, "2 eV": 19, "3 eV": 15, "5 eV": 13}, "colour_CIELAB": {"L*": 76, "a*": 0, "b*": 3, "C*": 3}, "sunlight_absorbed_by_an_opaque_piece_percent": 45, "daylight_through_a_10_nm_film_percent": 25, "width_of_hyperbolic_range_eV": 0.0, "absorption_of_a_small_sphere_in_water_um2_per_um3": {"400 to 700 nm": 14, "700 to 1350 nm": 5.4}, "mean_interband_ε2_from_800_to_2500_nm": 33}, "ground_state": {"method": "r²SCAN", "program": "dft", "energy_above_hull_meV_per_atom": 109, "magnetic_order": "none"}, "notes_on_the_results": {"notes": ["The free electrons' plasma energy is 3.90 eV (4.0 along a, 2.8 along b and 4.7 along c). The plasmon is given for light polarised along c, where the crystal conducts best. That polarisation's ε₁ first rises through zero at 1.27 eV, but with an ε₂ of 22 that is too damped to count as a plasmon. The lowest zero that is sharp, or has little loss, is the plasmon at 16.25 eV.", "For light polarised along c, the ε₂ of the transitions between bands is already over 1 at 0.3 eV, the lowest energy that is looked at, so no onset is given. A clear window, in which it stays under 1 just above the plasmon, is looked for only where the plasmon lies under 5 eV.", "At 633 nm, by axis, ε is −0.90 + 16i along a, 2.8 + 23i along b and 5.0 + 17i along c. Depending on the polarisation, it reflects 51% along a, 54% along b and 47% along c, a contrast of 7 points.", "The absorption of a small sphere of it in water has no strong, clear peak between 0.5 and 5 eV, but rises to 39 μm² per μm³ by 5 eV. The sphere's plasmon needs ε₁ near −3.5 and a small ε₂.", "From 4.16 eV to 5.04 eV, ε₁ is negative for one polarisation and positive for another, and that is the widest of several such stretches. But to count as hyperbolic it has to be larger in size than ε₂ in both, and no such range is 0.05 eV wide. Within that stretch it comes nearest at 4.54 eV, where ε is 2.0 + 14i along a, −0.13 + 10i along b and −2.1 + 15i along c."]}, "run_times": {"this_property": ["r²SCAN single point with independent-particle optics (7 atoms, 432 k-points, 216-point k-mesh for the optics, 120 bands, k·p interpolation between the k-points): 1.8 min on 4 vCPUs (AMD EPYC)."]}}